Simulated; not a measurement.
{"formula": "Rb4LaCe3Se8", "space_group": "R-3m", "property": "magnetic ground state among collinear orders", "method": {"name": "r²SCAN+rVV10", "program": "dft", "known_error": "On compounds of Ce, Yb and the actinides in our tests, it told rightly whether a magnet has a net moment or is an antiferromagnet in 29 of 41, and gave moments to 30 of 43 that have no magnetic order. Its competing phases and elements may have used any of our builds. Put on one zero, their energies agreed within 0.13 meV per atom in nine of ten, but about one magnetic run in fifty ended in another state."}, "notes": ["The moments are spins alone, and a site's is that within a sphere whose radius is about 0.4 of its atom's shortest bond.", "r²SCAN leaves the 4f electron of trivalent Ce at the Fermi level, which can make an insulator a metal. A partly filled 4f shell has several states in r²SCAN, and a calculation can end in one that is up to 0.1 eV per atom above the lowest.", "The moment on Ce is the spin alone, without the orbital moment, which opposes the spin and is usually larger."], "caution": "Some of these results are doubtful; see the notes after them.", "values": {"magnetic_order": "ferrimagnetic", "kind_of_order_is_decided_in_this_method": false, "net_moment_μB_per_formula_unit": 1.0, "magnetisation_T": 0.022, "site_moments_μB": {"Ce": [1.01, -1.02]}, "list_of_orders": [{"order": "spins opposed in 2/3 of the Ce–Ce pairs at 4.41 Å and 1/3 at 8.27 Å", "energy_meV_per_magnetic_atom": -0.4}, {"order": "the ground state's order (spins opposed in 2/3 of the Ce–Ce pairs at 4.41 Å and 2/3 at 8.27 Å)", "energy_meV_per_magnetic_atom": -0.2}, {"order": "spins opposed in none of the Ce–Ce pairs at 4.41 Å and all at 8.27 Å", "energy_meV_per_magnetic_atom": 0.0}, {"order": "parallel spins", "energy_meV_per_magnetic_atom": 0}]}, "structure": {"cell": {"a": 8.815, "c": 23.611}, "sites": [["Rb", "3a", 0, 0, 0], ["Rb", "9e", 0.5, 0, 0], ["La", "3b", 0, 0, 0.5], ["Ce", "9d", 0.5, 0, 0.5], ["Se", "6c", 0, 0, 0.2341], ["Se", "18h", 0.1655, 0.8345, 0.0988]], "relaxed_in": "r²SCAN+rVV10", "starting_structure": "a calculated one from the Alexandria database"}, "ground_state": {"method": "r²SCAN+rVV10", "program": "dft", "energy_above_hull_meV_per_atom": 0}, "notes_on_the_results": {"notes": ["By their coarse meshes of k-points, the list's energies can be several meV off.", "The lowest orders that were compared lie within 1 meV per magnetic atom of each other, so in this method the crystal would order only below about 10 K, if at all, unless other pairs of spins couple more strongly.", "The magnetic order is undecided, since the lowest states are too close to rank with confidence. One of them has opposed spins and no net moment, and the values are for another. Spins are opposed in 2/3 of the Ce–Ce pairs at 4.41 Å.", "No state is clearly lower than this one, of those found from five collinear starts. The list's distances and energies, per Ce, are from rougher runs with fewer k-points, on the structure relaxed from parallel spins. With the full k-points, and relaxed only where that promised a gain, this state lies 0.2 meV per Ce below parallel spins. Relaxing this order promised next to no gain, so its structure is the one to which the parallel start relaxed. The list leaves out the state without moments, which lies at +663.", "Beside the open 4f shell of trivalent Ce, the gap in r²SCAN+rVV10 usually opens at the 4f levels, and one of this size was typically a third of HSE06's in our tests."]}}